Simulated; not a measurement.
{"fragment": "cyclo[C(CH2CH3)CH2CH2CHCH]", "formula": "C7H11", "face": "CoAl(110)", "about": "Part of a network of reactions for the thermal atomic layer deposition of CoAl on itself. The slab was cut from the crystal at rev-vdW-DF2's lattice (a = 2.839 Å), and is 6.2 Å thick, with its lowest 50% of atoms held and Al and Co outermost. It's the face that NiAl and RhAl have lowest in rev-vdW-DF2, and its surface energy is 5% above that of CoAl's own lowest, (210), at the middle of the film's range of chemical potentials. In rev-vdW-DF2's tests of this slab with Cl, CO and an adatom, a finer k-mesh than the energies' moved an energy of adsorption by up to 0.02 eV (0.8%), a wider cell (where the site was the same) by 0.006 eV (0.3%), and more held layers by 0.04 eV (1.9%), where the percentages are of those energies' mean size. The clean slab has no moment in rev-vdW-DF2, but r²SCAN+rVV10 has a magnetic state that is 41 meV an atom lower, which isn't used.", "method": "Plane-wave PAW DFT. rev-vdW-DF2 made the structures and vibrations, from starts that learned potentials proposed, and r²SCAN+rVV10, optB88-vdW and RPBE are single points on those structures. optB88-vdW is close kin to rev-vdW-DF2, so their agreement shows little, and RPBE has no dispersion, so it binds large fragments too weakly. A star marks what is adsorbed. Each fragment is alone in its cell on a clean face, where a film that grows is crowded and rough. Energies are electronic, with no zero-point energy unless they say so. The slab is Al32Co32, with its lowest 32 atoms held, in a cell of 0.91 nm² by 25 Å, with a dipole correction. Its k-mesh is 2×2 shifted for structures and 3×3 shifted for energies, which are extrapolated from a Gaussian smearing of 0.2 eV. Each energy had a search for lower electronic states. rev-vdW-DF2's also tested for a magnet, and the other methods have spin only where it found one. Free molecules and solids were relaxed in rev-vdW-DF2 too, in cells and meshes of their own, and each method has one cutoff for them and the slab. Atoms count as bonded within 1.22 times the sum of their covalent radii plus 0.1 Å, and hollows of different stacking aren't told apart. Wavenumbers are with the slab held still, so by the reduced mass the stretch of a bond to one of its atoms is too low, by up to about half where that atom is much the lighter.", "search": "The learned potential PET-MAD relaxed 112 starts, which were made by docking it at random sites. It then tried 96 changes to the lowest. Another learned potential relaxed 144 more starts. DFT relaxed 4 of the proposed structures.", "known_errors": ["Against 9 binding energies of H, O and small molecules on Ru, Rh and Ir, derived from measurements, the mean absolute error was 0.33 eV (29% of the mean size) in rev-vdW-DF2, 0.49 (43%) in r²SCAN+rVV10, 0.33 (29%) in optB88-vdW and 0.29 (25%) in RPBE. In rev-vdW-DF2, all of them were too strong. RPBE's error is mostly that of NH₃ and two alkanes, which it binds too weakly or not at all. In rev-vdW-DF2, 7 differences between them of over 0.2 eV (0.61 on average) were 25% off, and 100% had the right sign. So rev-vdW-DF2 missed our pass mark (0.2 eV and 25%, with differences under 50% off and 85% right in sign). Trends between faces are barely tested. No measured case had a halogen, a precursor or a large ligand, or was on Mo or a compound.", "A random 75 early fragments were searched again, about three times as hard and from another seed. In rev-vdW-DF2 that found a state over 0.1 eV lower (3% of a mean formation energy) in 6 of them, by at most 0.8 eV. The larger ones among them had had about 50 to 65 starts on PET-MAD, where later ones have 112."], "first_starts_that_became_something_else_on_PET-MAD": {"cyclo[C(CH2CH3)CCHCH2CH2]* + H*": 3, "cyclo[C(CH2CH3)CH2CH2CCH]* + H*": 2, "cyclo[C(CH2CH3)CCCH2CH2]* + 2 H*": 1}, "formation_energy_eV": {"reaction": "7 CH4(g) → cyclo[C(CH2CH3)CH2CH2CHCH]* + 8.5 H2(g)", "rev-vdW-DF2": 5.04, "r²SCAN+rVV10": 5.66, "optB88-vdW": 5.13, "RPBE": 7.53, "range": "2.49 eV, 43% of their mean size (0.62 eV without RPBE)", "signs": "agree"}, "in_rev-vdW-DF2": {"bonded": "C to 1 Co (×2); C to 1 Al and 2 Co", "bonds_to_the_slab_Å": {"C8–Co(s)": [2.05], "C9–Co(s)": [2.28, 2.28], "C9–Al(s)": [2.37], "C11–Co(s)": [2.02]}, "own_bonds_Å": {"C1–C5": 1.52, "C5–C8": 1.53, "C8–C9": 1.48, "C9–C11": 1.47, "C11–C13": 1.53, "C8–C16": 1.55, "C13–C16": 1.55}, "bader_charge_e": -0.68, "bader_charges_e": {"C1": 0.01, "C5": 0.06, "C8": -0.13, "C9": -0.36, "C11": -0.16, "C13": 0.01, "C16": -0.01}, "work_function_eV": {"clean": 5.0, "with_it": 4.09}, "d_band_centre_of_the_bonded_atoms_when_clean_eV": -0.72, "largest_move_of_a_slab_atom_Å": 0.22, "wavenumbers_cm-1": "64 69 91 131 156 210 227 235 277 337 386 434 505 637 680 749 765 783 849 899 908 953 970 983 1022 1036 1064 1080 1133 1146 1193 1212 1218 1241 1283 1293 1303 1334 1380 1412 1424 1425 1439 2714 2847 2849 2862 2878 2896 2920 2939 2958 3006 3028", "poses_and_their_eV_above_it_on_the_structures_mesh": [["C to 1 Co (×2); C to 1 Al and 2 Co", 0.0], ["C to 1 Co (×2); C to 1 Al and 2 Co", 0.11], ["C to 1 Co (×2); C to 1 Al and 2 Co; H to 1 Co", 0.32], ["C to 1 Co (×3); C to 1 Al and 1 Co; H to 1 Co", 0.42]], "structure_Å": "C1 0.00 0.00 2.98; H2 0.27 0.43 1.99; H3 0.84 -0.65 3.29; H4 -0.07 0.84 3.69; C5 -1.31 -0.76 2.89; H6 -1.62 -1.05 3.92; H7 -2.11 -0.08 2.53; C8 -1.29 -2.04 2.05; C9 -2.61 -2.61 1.72; H10 -3.49 -2.01 2.04; C11 -2.67 -4.06 1.99; H12 -3.60 -4.44 2.43; C13 -1.40 -4.43 2.76; H14 -0.89 -5.33 2.38; H15 -1.68 -4.66 3.80; C16 -0.48 -3.18 2.72; H17 -0.22 -2.87 3.75; H18 0.49 -3.39 2.23; Co(s) -1.33 -1.80 0.02; Al(s) -3.85 -1.72 -0.10; Co(s) -2.92 -4.06 -0.01"}, "run_times": ["a search for a fragment's poses with the learned potential PET-MAD (82 atoms): 1,138 s on 16 vCPUs (Intel Xeon).", "relaxations with a learned potential, and not DFT (82 atoms): 16 s on one shared H100.", "rev-vdW-DF2 relaxation of a slab, 5 runs (64 to 82 atoms): 17 to 116 s each on 16 vCPUs (AMD EPYC).", "rev-vdW-DF2 single point on a slab, with a search for lower electronic states, 3 runs (64 to 82 atoms): 11 to 309 s each on 16 vCPUs (AMD EPYC).", "r²SCAN+rVV10 single point on a slab, with a search for lower electronic states, 2 runs (64 to 82 atoms): 66 to 95 s each on 16 vCPUs (AMD EPYC).", "optB88-vdW single point on a slab, with a search for lower electronic states, 2 runs (64 to 82 atoms): 23 to 26 s each on 16 vCPUs (AMD EPYC).", "RPBE single point on a slab, with a search for lower electronic states, 2 runs (64 to 82 atoms): 18 to 19 s each on 16 vCPUs (AMD EPYC).", "rev-vdW-DF2 force constants of an adsorbate by finite differences in the DFT code, 3 runs (82 atoms): 348 to 355 s each on 16 vCPUs (AMD EPYC)."]}